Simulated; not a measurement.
{"formula": "ScZrAu2", "space_group": "P4/mmm", "property": "Mössbauer parameters", "of": {"nucleus": "197Au"}, "method": {"name": "r²SCAN", "program": "dft", "known_error": "Those of linear gold(I) were 11 to 38% too small, and those of square-planar gold(III) up to 1.9 mm/s off, most of all where the measured one is near zero. These runs use the DFT code's usual PAW data, as the ground state did."}, "notes": ["The hyperfine field rests on the calculated magnetic order, leaves out its orbital and dipolar parts, which can be as large, and isn't given as a value. It has hardly been tested at this nucleus, and may be several times off.", "Spin–orbit coupling is left out, which can move the gradients at and beside Au. In our tests it moved some heavy elements' by next to nothing, and Bi's in Bi₂Se₃ by over half.", "The gradients are those of the magnetic state, whose order, uneven filling of the orbitals or slight distortion can give a site a gradient or an asymmetry that the structure's symmetry forbids.", "The line was fitted to shifts from −1.47 to +2.45 mm/s, so one outside that range may be further off.", "The remaining notes are on the crystal's structure and ground state.", "r²SCAN can give a metal moments that are too large, or that the real one lacks, and can choose the wrong order."], "caution": "The crystal's structure or ground state is in some doubt; see the notes after the results.", "structure": {"cell": {"a": 3.315, "c": 7.135}, "sites": [["Sc", "1a", 0, 0, 0], ["Zr", "1b", 0, 0, 0.5], ["Au", "2h", 0.5, 0.5, 0.2318]], "relaxed_in": "r²SCAN", "starting_structure": "a calculated one from the Alexandria database"}, "values": {"sites": {"Au": {"isomer_shift_mm_per_s": null, "quadrupole_splitting_mm_per_s": -1.0, "Vzz_1e21_V_per_m2": -9.4, "asymmetry": 0, "Vzz_axis": "along c", "contact_hyperfine_field_T": null}}}, "ground_state": {"method": "r²SCAN", "program": "dft", "energy_above_hull_meV_per_atom": 43, "magnetic_order": "ferromagnetic", "kind_of_order_is_decided_in_this_method": false}, "notes_on_the_results": {"notes": ["The parameters are for atoms at rest. Velocities are for the γ ray of 77.3 keV. The splitting has the sign of eQVzz, for the ground level's tabulated quadrupole moment Q of +547 mb (Stone, IAEA, INDC(NDS)-0833, 2021).", "At Au the isomer shift comes out as +5.48 mm/s.", "At Au the calculation gives a contact hyperfine field of −22.7 T, counted as positive along the crystal's net spin moment.", "By Löwdin's projections in the DFT code, Au's d orbitals hold 9.57 electrons, and dxy + dx²−y² − (dxz + dyz)/2 − dz² is +0.02, with z along the axis of Vzz. These counts move charge from anions to cations, so they compare only between sites with like neighbours, and to about 0.03 electron. A positive imbalance makes Vzz more positive, but uneven p orbitals, which aren't counted, often outweigh it.", "The isomer shift is against a source in Pt, from the density at the nucleus by a straight line that is fitted to the measured shifts of 12 sites. It misses those by nearly a fifth of their range, so the shift isn't given as a value.", "The remaining notes are on the crystal's structure and ground state.", "Another structure of this formula, one built by analogy with a form of ScZrSi₂, in space group Amm2, lies 30 meV per atom below the crystal.", "The magnetic order is undecided, since the lowest states are too close to rank with confidence."]}, "run_times": {"this_property": ["r²SCAN single point with electric field gradients (4 atoms, 12,672 k-points, spin-polarised): 43 s on 16 vCPUs (Intel Xeon).", "r²SCAN single point with electric field gradients on a coarser k-mesh as a check (4 atoms, 5,054 k-points, spin-polarised): 2.8 min on 4 vCPUs (Intel Xeon).", "r²SCAN single point, 2 runs (4 atoms, 2,700 k-points, spin-polarised): 1.7 to 2.8 min each on 4 vCPUs (Intel Xeon).", "Together these used 41 vCPU-minutes."]}}